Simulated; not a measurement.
{"formula": "LiScGe2O6", "space_group": "P2_1/c", "property": "dielectric response", "method": {"name": "r²SCAN perturbation theory, at 0 K", "program": "dft", "known_error": "In our tests against measurements, in r²SCAN, electronic permittivities under 5, in transition metals' compounds, were typically 10% off (4 crystals), and static ones under 20 were 4% off (85, mostly measured at room temperature)."}, "notes": ["The indices and the reflectance, at normal incidence, hold well below the gap and above the vibrations, and the polarisability is by Clausius and Mossotti's relation. A single permittivity is a mean over directions, and the single index and the reflectance follow from the mean electronic permittivity. The principal indices are listed lowest first, and the birefringence is their spread.", "Tensors have x along a and y in the plane of a and b, and a Born tensor is that of the atom at its site's listed position, with a row for each direction of the field. An element's sites are numbered in the structure's order.", "The listed frequencies are harmonic, at Γ and transverse, with each degenerate set given once. Stability away from Γ wasn't calculated.", "The remaining notes are on the crystal's structure and ground state.", "The gap in r²SCAN is typically 20 to 30% too narrow, by our tests."], "values": {"static_permittivity": 10.2, "electronic_permittivity": 3.35, "ionic_permittivity": 6.89, "refractive_index": 1.83, "principal_refractive_indices": [1.826, 1.833, 1.835], "birefringence": 0.009, "reflectance_below_the_gap": 0.086, "electronic_polarisability_Å3_per_formula_unit": 12.3, "static_permittivity_tensor": [[9.98, 0, -0.02], [0, 10.5, 0], [-0.02, 0, 10.3]], "electronic_permittivity_tensor": [[3.36, 0, 0.01], [0, 3.36, 0], [0.01, 0, 3.34]], "born_charges_e": [{"site": "Li", "mean": 1.14, "tensor": [[1.1, 0.06, -0.03], [0.02, 1.15, -0.02], [-0.08, -0.07, 1.17]]}, {"site": "Sc", "mean": 3.86, "tensor": [[3.74, 0.02, 0.17], [-0.11, 3.99, -0.05], [0.2, -0.02, 3.85]]}, {"site": "Ge1", "mean": 3.4, "tensor": [[3.52, -0.3, -0.17], [-0.27, 3.26, 0.26], [-0.08, -0.62, 3.43]]}, {"site": "Ge2", "mean": 3.48, "tensor": [[3.47, 0.59, 0.04], [0.1, 3.44, 0.15], [-0.08, -0.09, 3.52]]}, {"site": "O1", "mean": -1.82, "tensor": [[-1.45, 0.24, 0.17], [0.22, -1.65, -0.62], [0.21, -0.65, -2.37]]}, {"site": "O2", "mean": -1.96, "tensor": [[-1.75, 0.83, -0.2], [0.76, -2.46, 0.34], [-0.14, 0.45, -1.66]]}, {"site": "O3", "mean": -2.11, "tensor": [[-2.7, -0.22, 0.15], [-0.06, -1.72, -0.34], [0, -0.41, -1.92]]}, {"site": "O4", "mean": -2.12, "tensor": [[-2.66, 0.24, 0.13], [0.09, -1.74, 0.43], [0.04, 0.32, -1.95]]}, {"site": "O5", "mean": -1.83, "tensor": [[-1.47, 0.03, 0.18], [0.08, -1.68, -0.69], [0.26, -0.74, -2.35]]}, {"site": "O6", "mean": -2.04, "tensor": [[-1.8, 0.84, -0.45], [0.74, -2.59, 0.74], [-0.34, 0.56, -1.73]]}], "infrared_active_frequencies_cm-1": [76, 99, 136, 151, 161, 162, 166, 191, 195, 202, 204, 216, 224, 227, 232, 237, 243, 244, 270, 275, 277, 295, 300, 302, 321, 328, 336, 348, 356, 362, 363, 373, 378, 383, 410, 415, 426, 435, 455, 461, 488, 514, 541, 556, 559, 708, 712, 732, 776, 793, 808, 813, 837, 848, 854, 911, 939], "permittivity_that_each_adds": [0.06, 0.02, 0.15, 0.29, 0.12, 0.28, 0.03, 0.0, 0.29, 0.05, 0.0, 0.04, 0.09, 0.45, 0.0, 0.01, 0.37, 0.13, 0.38, 0.02, 0.06, 0.1, 0.11, 0.29, 0.04, 0.22, 0.02, 0.0, 0.39, 0.5, 0.01, 0.13, 0.48, 0.35, 0.14, 0.01, 0.09, 0.0, 0.01, 0.14, 0.08, 0.1, 0.0, 0.01, 0.01, 0.35, 0.01, 0.0, 0.1, 0.01, 0.09, 0.0, 0.19, 0.02, 0.01, 0.0, 0.0], "other_optical_frequencies_cm-1": [70, 89, 92, 95, 113, 122, 145, 150, 155, 169, 177, 193, 206, 211, 214, 214, 224, 233, 238, 249, 250, 267, 276, 277, 282, 285, 314, 314, 315, 322, 327, 335, 368, 378, 392, 402, 411, 416, 441, 447, 447, 456, 481, 508, 518, 549, 553, 577, 713, 733, 744, 761, 777, 796, 808, 839, 844, 860, 893, 918], "highest_polar_longitudinal_frequency_cm-1": 945}, "structure": {"cell": {"a": 9.695, "b": 9.108, "c": 5.457, "beta": 102.73}, "sites": [["Li", "4e", 0.2467, 0.0037, 0.4675], ["Sc", "4e", 0.2486, 0.647, 0.4673], ["Ge", "4e", 0.0544, 0.1635, 0.8099], ["Ge", "4e", 0.4498, 0.1613, 0.249], ["O", "4e", 0.1089, 0.1898, 0.1397], ["O", "4e", 0.1336, 0.0052, 0.7383], ["O", "4e", 0.1319, 0.6675, 0.7531], ["O", "4e", 0.365, 0.6699, 0.1847], ["O", "4e", 0.3798, 0.2125, 0.509], ["O", "4e", 0.381, 0.5121, 0.6906]], "relaxed_in": "r²SCAN", "starting_structure": "a calculated one from the Materials Project"}, "ground_state": {"method": "r²SCAN", "program": "dft", "energy_above_hull_meV_per_atom": 1, "magnetic_order": "none"}, "notes_on_the_results": {"notes": ["Of the 6.89 that the ions add to the mean permittivity, 0.50 comes from the vibration at 362 cm⁻¹ (kinetic energy 44% O, 26% Li and 24% Sc). The lowest vibration that adds 0.1 or more is at 136 cm⁻¹ (66% O and 23% Ge), and adds 0.15. The polar vibrations' mean frequency, weighted by what each adds and taken over inverse squares, is 263 cm⁻¹. That leaves out those under 136 cm⁻¹, which together add only 0.07.", "The lowest optical vibration's kinetic energy is 65% Ge and 29% O, and the highest one's 85% O and 12% Ge.", "The structure's symmetry forbids piezoelectricity."]}, "run_times": {"this_property": ["r²SCAN DFPT Γ-point phonons, permittivity and Born charges with their ground state (40 atoms, 24 k-points, further k-points of its own for the field's response): 2.6 min on 16 vCPUs (Intel Xeon)."]}}